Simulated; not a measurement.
{"formula": "MgAgZnAl", "space_group": "F-43m", "property": "relaxed structure and formation energy", "method": {"name": "r²SCAN", "program": "dft", "known_error": "On alloys and other crystals with few anions or none in our tests, it missed measured formation enthalpies by 0.05 eV per atom and volumes by 1.5% on average. Its competing phases and elements may have used any of our builds. Put on one zero, their energies agreed within 0.13 meV per atom in nine of ten, but about one magnetic run in fifty ended in another state."}, "notes": ["A learned potential took the relaxation's first steps, and DFT finished it. No distortion of lower symmetry was looked for, except any that an order of spins or orbitals brings, so the crystal may be unstable against one.", "The hull is built from a list of measured and predicted phases of these elements, in the same method. Most of those were relaxed by a learned potential and then loosely by DFT, which in a few left the potential's cell as it was.", "In our tests the cohesive energies of 22 transition metals missed by 0.4 eV per atom on average, and a compound carries its elements' errors in proportion.", "The states at the Fermi level are averaged over about 0.1 eV.", "The formation energy is relative to hcp Mg, fcc Ag, hcp Zn and fcc Al.", "Our list of phases has no other structure of this formula, so none was compared."], "caution": "Some of these results are doubtful; see the notes after them.", "values": {"formation_energy_eV_per_atom": -0.041, "energy_above_hull_meV_per_atom": 100, "cohesive_energy_eV_per_atom": 2.45, "band_gap_eV": 0.0, "states_at_fermi_level_per_eV_per_atom": 0.28, "unenhanced_sommerfeld_coefficient_mJ_per_K2_per_mol_of_atoms": 0.66, "density_g_per_cm3": 5.65, "volume_Å3_per_atom": 16.51, "magnetic_order": "none", "dimensions_of_bonding": 3, "is_polar": false, "nearest_neighbours_Å": {"Ag–Al": 2.78, "Mg–Ag": 2.78, "Mg–Zn": 2.78}, "neighbours": {"Mg": "4 Ag at 2.78 Å, 4 Zn at 2.78 Å and 6 Al at 3.21 Å", "Ag": "4 Mg at 2.78 Å, 4 Al at 2.78 Å and 6 Zn at 3.21 Å", "Zn": "4 Mg at 2.78 Å, 4 Al at 2.78 Å and 6 Ag at 3.21 Å", "Al": "4 Ag at 2.78 Å, 4 Zn at 2.78 Å and 6 Mg at 3.21 Å"}, "lowest_mixture_of_other_formulas": [{"formula": "MgAg2Al", "space_group": "Fm-3m", "share_of_atoms": 0.5, "formation_energy_eV_per_atom": -0.158, "structure_is_from": "the Materials Project"}, {"formula": "MgZn2", "space_group": "P6_3/mmc", "share_of_atoms": 0.375, "formation_energy_eV_per_atom": -0.165, "structure_is_from": "the Materials Project"}, {"formula": "Al", "share_of_atoms": 0.125}], "energy_above_that_mixture_meV_per_atom": 100}, "structure": {"cell": {"a": 6.416}, "sites": [["Mg", "4a", 0, 0, 0], ["Ag", "4c", 0.25, 0.25, 0.25], ["Zn", "4d", 0.75, 0.75, 0.75], ["Al", "4b", 0.5, 0.5, 0.5]], "relaxed_in": "r²SCAN", "before_relaxation": {"source": "a calculated one from the Alexandria database", "space_group": "F-43m", "cell": {"a": 6.5}, "sites": [["Mg", "4a", 0, 0, 0], ["Ag", "4c", 0.25, 0.25, 0.25], ["Zn", "4d", 0.75, 0.75, 0.75], ["Al", "4b", 0.5, 0.5, 0.5]]}}, "notes_on_the_results": {"notes": ["In a separate calculation of its elastic constants at 0 K, a strain lowered the structure's energy, so it came out mechanically unstable. These values are for it undistorted.", "No lower state came from starting with parallel spins."]}, "run_times": {"relaxation_and_ground_state": ["The learned potential PET-MAD, first guess at the structure, which DFT may not use (4 atoms): 12 s on 4 vCPUs (AMD EPYC).", "r²SCAN single point, 4 runs (4 atoms): from 5 s (5×5×5 k-mesh, spin-polarised) to 7 s (8×8×8 k-mesh, spin-polarised, light settings) on 4 vCPUs (AMD EPYC), summing to 23 s.", "r²SCAN relaxation, 2 runs (4 atoms, 4 steps): 4 s (8×8×8 k-mesh) and 14 s (15×15×15 k-mesh) on 4 vCPUs (AMD EPYC).", "r²SCAN single point with band energies (4 atoms, 9×9×9 k-mesh, bands at 132 k-points): 8 s on 4 vCPUs (AMD EPYC).", "Together these used 4.1 vCPU-minutes."]}}